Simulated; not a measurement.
{"formula": "Ag2InGaO4", "space_group": "P-3m1", "property": "point defect", "of": {"defect": "Ag vacancy"}, "method": {"name": "HSE06 supercell at one k-point, with the atoms held where r²SCAN left them after a search in PBEsol, and corrected for its size", "program": "VASP 6.6.1, with our DFT code for the band gap and the permittivities, and pydefect 0.10.1 for the correction", "known_error": "This sort of defect wasn't checked systematically, but donors' levels deeper than 0.1 eV were 0.3 eV from measured ones on average, and anion vacancies' 0.5 eV."}, "notes": ["Charges from +1 to −1 were calculated, in a supercell of 96 atoms whose images lie 10.8 Å apart. There, at one mean-value k-point, away from Γ, VASP relaxed ten defect structures with PBEsol, and then, with r²SCAN, the best at each charge that the defect held. A relaxation stops, often at its first step in the second functional, once it is predicted to gain under 4 meV more in the first or 8 meV in the second, and that gain is counted. One that runs out of steps may have up to 50 meV left. The size correction (after Kumagai and Oba) uses a static permittivity of 7.8 to 11.2 by axis.", "The remaining notes are on the crystal's structure and ground state.", "r²SCAN puts Cu's and Ag's filled d levels too high, so such a compound's gap is typically 0.8 to 1.5 eV too narrow, and can close."], "caution": "Some of these results are doubtful; see the notes after them.", "values": {"host_band_gap_eV": 1.75, "stable_charges": [0, -1], "transition_levels": [{"charges": "0/-1", "above_valence_band_eV": null, "below_conduction_band_eV": null}]}, "structure": {"cell": {"a": 3.129, "c": 12.581}, "sites": [["Ag", "2d", "1/3", "2/3", 0.2575], ["In", "1a", 0, 0, 0], ["Ga", "1b", 0, 0, 0.5], ["O", "2d", "1/3", "2/3", 0.0915], ["O", "2d", "1/3", "2/3", 0.4242]], "relaxed_in": "r²SCAN", "starting_structure": "a calculated one from the Open Quantum Materials Database"}, "ground_state": {"method": "r²SCAN", "program": "our DFT code", "energy_above_hull_meV_per_atom": 49, "magnetic_order": "none"}, "notes_on_the_results": {"notes": ["VASP then ran HSE06 on two of the defect's structures and on the perfect cell, with the atoms held. Those are the states that were stable in r²SCAN or might become so, and the hybrid hasn't tested any other charge. The valence-band top is the perfect cell's highest level, moved by r²SCAN's step from its k-point to the true top, and the gap of 1.8 eV is HSE06's by our DFT code.", "A carrier is widely spread in the hybrid. In so small a cell its exchange with itself and the size correction then make its level too deep, so that isn't settled. In our tests such acceptors came out 0.15 to 0.35 eV deeper than measured.", "As the Fermi level rises through the gap, the defect's charge goes from 0 to −1. (0/−1) isn't settled, and came out 0.24 eV above the valence-band top and 1.51 eV below the conduction-band bottom. No positive state was found to be stable in the gap.", "Counting from the valence-band top, the study from r²SCAN's energies, in the same gap, has (0/−1) at 0.11 eV.", "At a charge of −1, its 2 nearest O (at first 2.09 Å away) move by under 0.05 Å on average. At a charge of 0, with one unpaired electron, its 2 nearest O (at first 2.09 Å away) move about 0.05 Å outwards.", "At a charge of 0 a carrier has a wide orbital, which in so small a cell gains up to 0.10 eV too much by exchange with itself, so it may be bound that much less."]}, "run_times": {"this_property": ["Our DFT code, r²SCAN single point (8 atoms, 144 k-points): 5 s on 4 vCPUs (Intel Xeon 6975P-C).", "Our DFT code, HSE06 single point with band energies (8 atoms, 225 k-points, bands at 2 k-points): 49 s on 16 vCPUs (AMD EPYC).", "Our DFT code, r²SCAN single point with band energies (8 atoms, 225 k-points, bands at 4 k-points): 5 s on 4 vCPUs (Intel Xeon).", "Our DFT code, r²SCAN DFPT Γ-point phonons, permittivity and Born charges with their ground state (8 atoms, 225 k-points, further k-points of its own for the field's response): 2.6 min on 4 vCPUs (Intel Xeon Platinum 8488C).", "pydefect, finite-size charge corrections, 13 runs: 2 to 3 s each on 4 vCPUs (AMD EPYC), summing to 30 s.", "Its runs, timed or not, include those on the perfect crystal, and the semilocal search for the defect's structures."]}}